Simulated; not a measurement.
{"formula": "Ca4GeS5", "space_group": "I4", "property": "infrared spectrum", "method": {"name": "r²SCAN, from the harmonic vibrations at Γ and the Born charges", "program": "dft", "known_error": "In our tests of r²SCAN on 200 measured infrared and Raman lines of 41 crystals, half of the frequencies were within 1.6% and nine in ten within 7%, soft ones worst, but no intensity was compared with a measurement."}, "notes": ["By symmetry, the optical modes are 6B, seen in Raman spectra alone; and 7A + 7E, seen in both Raman and infrared spectra.", "Only a few kinds of bond are examined in naming a mode's motion, so it may also stretch others.", "The lines are at their harmonic, transverse frequencies. Stability away from Γ wasn't calculated. Intensities are areas, averaged over directions and for a mole of the formula as it's written. A relative one has the largest as 100, and is null where symmetry forbids the line. Brackets give the direction of the field that is absorbed. Only the main shares of the kinetic energy are given.", "The remaining notes are on the crystal's structure and ground state.", "The gap in r²SCAN is typically 20 to 30% too narrow, by our tests."], "caution": "Some of these results are doubtful; see the notes after them.", "structure": {"cell": {"a": 8.962, "c": 5.683}, "sites": [["Ca", "8c", 0.1016, 0.3004, 0], ["Ge", "2a", 0, 0, 0.4717], ["S", "2a", 0, 0, 0.0505], ["S", "8c", 0.0996, 0.2984, 0.4984]], "relaxed_in": "r²SCAN", "starting_structure": "a calculated one from the Alexandria database"}, "values": {"infrared_active_lines": 14, "strongest_line_cm-1": 235, "its_intensity_km_per_mol": 1042, "total_intensity_km_per_mol": 5129, "highest_polar_longitudinal_frequency_cm-1": 342, "lines": [{"frequency_cm-1": 48, "symmetry": "E (⊥ c)", "relative_intensity": 88, "raman_active": true, "kinetic_energy": "Ge 67%, S 26%", "motion": "stretches Ge–S antisymmetrically"}, {"frequency_cm-1": 109, "symmetry": "A (∥ c)", "relative_intensity": 2, "raman_active": true, "kinetic_energy": "Ge 50%, S 30%, Ca 20%", "motion": "bends GeS₅ groups"}, {"frequency_cm-1": 142, "symmetry": "B", "relative_intensity": null, "raman_active": true, "kinetic_energy": "Ca 68%, S 32%"}, {"frequency_cm-1": 143, "symmetry": "E (⊥ c)", "relative_intensity": 3, "raman_active": true, "kinetic_energy": "Ca 64%, S 36%"}, {"frequency_cm-1": 161, "symmetry": "A (∥ c)", "relative_intensity": 4, "raman_active": true, "kinetic_energy": "Ca 73%, S 27%"}, {"frequency_cm-1": 164, "symmetry": "B", "relative_intensity": null, "raman_active": true, "kinetic_energy": "Ca 88%"}, {"frequency_cm-1": 176, "symmetry": "E (⊥ c)", "relative_intensity": 69, "raman_active": true, "kinetic_energy": "S 63%, Ca 27%"}, {"frequency_cm-1": 183, "symmetry": "A (∥ c)", "relative_intensity": 5, "raman_active": true, "kinetic_energy": "S 51%, Ca 48%"}, {"frequency_cm-1": 188, "symmetry": "E (⊥ c)", "relative_intensity": 24, "raman_active": true, "kinetic_energy": "Ca 73%, S 24%"}, {"frequency_cm-1": 189, "symmetry": "B", "relative_intensity": null, "raman_active": true, "kinetic_energy": "S 76%, Ca 24%", "motion": "stretches Ge–S antisymmetrically"}, {"frequency_cm-1": 223, "symmetry": "A (∥ c)", "relative_intensity": 0, "raman_active": true, "kinetic_energy": "Ca 47%, S 47%"}, {"frequency_cm-1": 226, "symmetry": "B", "relative_intensity": null, "raman_active": true, "kinetic_energy": "Ca 75%, S 25%"}, {"frequency_cm-1": 235, "symmetry": "A (∥ c)", "relative_intensity": 100, "raman_active": true, "kinetic_energy": "S 60%, Ca 40%"}, {"frequency_cm-1": 236, "symmetry": "E (⊥ c)", "relative_intensity": 43, "raman_active": true, "kinetic_energy": "S 62%, Ca 37%"}, {"frequency_cm-1": 241, "symmetry": "A (∥ c)", "relative_intensity": 20, "raman_active": true, "kinetic_energy": "S 74%, Ca 18%"}, {"frequency_cm-1": 244, "symmetry": "E (⊥ c)", "relative_intensity": 90, "raman_active": true, "kinetic_energy": "S 70%, Ca 30%"}, {"frequency_cm-1": 247, "symmetry": "B", "relative_intensity": null, "raman_active": true, "kinetic_energy": "S 68%, Ca 32%", "motion": "bends GeS₅ groups"}, {"frequency_cm-1": 254, "symmetry": "E (⊥ c)", "relative_intensity": 26, "raman_active": true, "kinetic_energy": "S 78%, Ca 21%", "motion": "bends GeS₅ groups"}, {"frequency_cm-1": 257, "symmetry": "A (∥ c)", "relative_intensity": 18, "raman_active": true, "kinetic_energy": "S 71%, Ge 15%", "motion": "stretches Ge–S"}, {"frequency_cm-1": 258, "symmetry": "B", "relative_intensity": null, "raman_active": true, "kinetic_energy": "S 88%", "motion": "bends GeS₅ groups"}]}, "ground_state": {"method": "r²SCAN", "program": "dft", "energy_above_hull_meV_per_atom": 54, "magnetic_order": "none"}, "notes_on_the_results": {"notes": ["The second strongest line, at 244 cm⁻¹, is 90% as strong as the strongest, so a small error could make them change places.", "The Born charges, as means over directions and each element's atoms, are 2.35 for Ca, 3.28 for Ge and −2.54 for S. A line's dipole needn't follow from the mean Born charges, since their principal values run from −3.31 to −1.95 for S."]}, "run_times": {"this_property": ["r²SCAN DFPT Γ-point phonons, permittivity and Born charges with their ground state (10 atoms, 81 k-points, 324-point k-mesh for the density and further k-points of its own for the field's response): 57 s on 16 vCPUs (Intel Xeon).", "r²SCAN DFPT Γ-point phonons with their ground state (10 atoms, 256 k-points): 59 s on 16 vCPUs (AMD EPYC).", "Together these used 31 vCPU-minutes."]}}